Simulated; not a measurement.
{"formula": "Rb2TlTaS4", "space_group": "I-4", "property": "band gap", "method": {"name": "HSE06, without phonons or spin–orbit coupling, but for the values that name the coupling", "program": "dft", "known_error": "In our tests on 150 semiconductors to which it gave 1 to 4 eV, HSE06 missed the measured gap by 0.3 eV on average, and was up to about 1 eV too narrow in ionic ones."}, "notes": ["HSE06's band edges were sought on its k-mesh, at points where the ground state's bands lie at or near their edges, and where its own levels pointed to a narrower gap. So a place that symmetry doesn't fix is usually taken from those bands, and is only rough.", "The change that spin–orbit coupling makes to the gap is from HSE06 made self-consistent with it.", "In our tests on 16 gaps under 4 eV, HSE06 with the coupling was 0.2 eV narrower than measured on average, and it can be 1 eV narrower in an ionic crystal.", "Coordinates of k are in the reciprocal axes of the conventional cell."], "structure": {"cell": {"a": 8.03, "c": 8.273}, "sites": [["Rb", "2a", 0, 0, 0], ["Rb", "2c", 0, 0.5, 0.25], ["Tl", "2b", 0, 0, 0.5], ["Ta", "2d", 0, 0.5, 0.75], ["S", "8g", 0.1578, 0.3253, 0.5963]], "relaxed_in": "r²SCAN+rVV10", "starting_structure": "a calculated one from the Alexandria database"}, "values": {"band_gap_eV": 2.54, "gap_type": "indirect", "valence_top_at": "Γ", "conduction_bottom_at": "near k = (0, 0, 0.56)", "least_direct_gap_eV": 2.73, "least_direct_gap_at": "near k = (0, 0, 0.38)", "band_gap_with_spin_orbit_eV": 2.46, "least_direct_gap_with_spin_orbit_eV": 2.64}, "ground_state": {"method": "r²SCAN+rVV10", "program": "dft", "energy_above_hull_meV_per_atom": 89, "band_gap_eV": 2.02, "band_gap_with_spin_orbit_eV": 1.95, "magnetic_order": "none"}, "run_times": {"this_property": ["HSE06 single point with band energies, 2 runs (8 atoms): 11 s (32 k-points, bands at 2 k-points) and 23 s (16 k-points, bands at 3 k-points) on 16 vCPUs (Intel Xeon).", "HSE06+SOC single point with band energies (8 atoms, 16 k-points, bands at 3 k-points): 34 s on 16 vCPUs (AMD EPYC).", "Together these used 18 vCPU-minutes."]}}